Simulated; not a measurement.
{"formula": "SnAsSe3", "space_group": "P6_3mc", "property": "Mössbauer parameters", "of": {"nucleus": "119Sn"}, "method": {"name": "r²SCAN+rVV10", "program": "dft", "known_error": "In our tests its isomer shifts missed 27 measured ones by 0.12 mm/s on average, and its splittings were typically a quarter off, and too large for tin(II)."}, "notes": ["The parameters are for atoms at rest. Velocities are for the γ ray of 23.87 keV. The splitting has the sign of eQVzz, for the excited level's tabulated quadrupole moment Q of −132 mb (Stone, IAEA, INDC(NDS)-0833, 2021).", "The isomer shift is against CaSnO₃ or SnO₂, from the density at the nucleus by a straight line that is fitted to the measured shifts of 27 sites. How well it ranks similar crystals hasn't been tested.", "Spin–orbit coupling is left out, which can move the gradients at and beside Sn. In our tests it moved some heavy elements' by next to nothing, and Bi's in Bi₂Se₃ by over half."], "structure": {"cell": {"a": 3.86, "c": 18.965}, "sites": [["Sn", "2a", 0, 0, 0], ["As", "2b", "1/3", "2/3", 0.1916], ["Se", "2a", 0, 0, 0.2663], ["Se", "2b", "1/3", "2/3", 0.6], ["Se", "2b", "1/3", "2/3", 0.9182]], "relaxed_in": "r²SCAN+rVV10", "starting_structure": "a calculated one from the Alexandria database"}, "values": {"sites": {"Sn": {"isomer_shift_mm_per_s": 2.59, "quadrupole_splitting_mm_per_s": 0.04, "Vzz_1e21_V_per_m2": -0.48, "asymmetry": 0, "Vzz_axis": "along c"}}}, "ground_state": {"method": "r²SCAN+rVV10", "program": "dft", "energy_above_hull_meV_per_atom": 81, "magnetic_order": "none"}, "notes_on_the_results": {"notes": ["By Löwdin's projections, Sn's valence shell holds 1.58 s and 1.97 p electrons, of which the p orbital along the axis of Vzz holds 0.67 electrons, and the two across it 0.65 each on average. These counts move charge from anions to cations, so they compare only between sites with like neighbours, and to about 0.03 electron. In our tests an imbalance of under 0.2 electron followed the gradient poorly. In a few test crystals an s electron was worth about +3.6 mm/s of shift, and a p electron −0.4."]}, "run_times": {"this_property": ["r²SCAN+rVV10 single point with electric field gradients, 2 runs (10 atoms): 27 s (1,156 k-points) and 31 s (2,205 k-points) on 16 vCPUs (AMD EPYC).", "r²SCAN+rVV10 single point (10 atoms, 507 k-points): 42 s on 4 vCPUs (AMD EPYC).", "Together these used 18 vCPU-minutes."]}}